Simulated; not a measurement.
{"what": "The least recoil energy that knocks Hf off a surface, as in sputtering and in the ion step of plasma atomic layer etching", "surface": "bare monoclinic HfO₂(-111), then modified (O replaced by 2 Cl: 1 in the cell, or 0.8 per nm²)", "kick": "It's given to the Hf atom, along the outward normal.", "series": "Other records change the material, its ending, the modifier, its coverage, the kicked atoms or the angle.", "method": "Born–Oppenheimer molecular dynamics in plane-wave PAW DFT, with r²SCAN in VASP, a cutoff of 400 eV and no dipole correction. It has Γ alone, Gaussian smearing of 0.08 eV, whose free energy it follows, and the PAW files Cl, Hf_pv and O.", "search": "The kicked atoms are given one common velocity, and the rest start still, at 0 K. Velocity Verlet moves them on VASP's forces, with no thermostat and a time step that keeps each move under about 0.1 Å. As bonds stretch, the electrons are solved again from spin-polarised starts, and a lower state is taken. A trial near the threshold then goes back to about where that state became the lower. The energy that it still gains is added to the outward motion of the kicked atoms and their ligands. A trial ends once the leading atom has turned back, or has come clear, with whatever it carries, by 2.5 Å more than the covalent radii's sum and at least 4 Å, or by 0.8 Å less once it's over the whole slab and pulled by under 0.2 eV/Å. One that does neither in 1.6 ps or 700 steps, or that nears the slab's next image, counts as not leaving. One that is clear counts as leaving if it has energy to spare. That is its kinetic energy along the normal, less the binding that remains and the numerical drift of the total energy, of which a hot molecule, or one with atoms that weren't kicked, is charged only its rise's share. The binding comes from the slab and the fragment calculated apart, each neutral and as it stands. Kicks are tried until one that takes it off and one that doesn't lie within 6%. That assumes that a stronger kick never does less, which can fail where the atom runs into others or can take them with it. Where that seemed likely, a weaker kick was tried too.", "limits": "This is one site and one direction, and counts only the first flight. What leaves is taken to be neutral, and the electrons stay in their lowest state that was found. Their total spin is free to change, which a real flight may be too quick for, and would then cost more. There are no vibrations, which would spread the threshold, and no spin–orbit coupling, which would lower it for a heavy open-shell atom. It isn't the ion energy at which sputtering begins, since an ion passes on only part of its energy, and that has to be turned outwards.", "check_against_measurements": "Three thresholds in r²SCAN were checked against electron-beam damage. A threshold's largest part is the energy to free an atom, which was checked by 24 elements' cohesive energies, without zero-point or spin–orbit terms. In r²SCAN those are a mean of 0.36 eV (6%) off, and the differences between elements 0.51 eV (25%), of which 94% have the right sign. The three thresholds meet the marks that were set beforehand, and those differences miss theirs, of 20%. Neither check has a surface of this sort, so it's unchecked.", "slab": "Hf₃₆Cl₂O₇₁, over 131 Å². The slab was cut from the bulk crystal, with 3 trilayers, of which the lowest is held. Its back is bare and relaxed. The modified layer is the lowest, in r²SCAN+rVV10 in our DFT code, of those that learned potentials proposed after 5,985 trial structures. A plasma leaves a layer that is less ordered, and often thicker. Its lattice is r²SCAN+rVV10's, from our DFT code. Its free atoms were relaxed in r²SCAN in VASP, to a largest force of 0.03 eV/Å.", "threshold_in_r²SCAN": {"eV": 24.9, "between_eV": [24.24, 25.53], "found": "as the middle of those two kicks, to within 2.6%", "the_Hf_leaves_just_above_it_as": "HfCl₂O"}, "the_kicked_atoms": {"about": "In r²SCAN, before the kick. Bonds are judged by distance, up to 1.25 times the covalent radii's sum, but none is counted between a compound's cations, and only one for an H on a non-metal. Bader's charges scatter by about 0.1 e between like atoms.", "kicked_mass_Da": 178.5, "depth_of_the_Hf_under_the_highest_atom_Å": 1.77, "bonds_to_the_rest_Å": {"Hf–O": [2.03, 2.07, 2.14, 2.16, 2.18], "Hf–Cl": [2.56, 2.96]}, "in_the_way": "Going straight, a kicked Hf would pass 2.02 Å from Cl 107. They're 2.56 Å apart at rest, and their covalent radii sum to 2.77. That atom is carried off too.", "Bader_charges_e": {"the_kicked_Hf": 2.61, "mean_of_the_atoms_that_hold_it": {"Cl": -0.69, "O": -1.3}}, "the_slab's_gap_on_these_k_points_eV": 4.55}, "frozen_removal_energy": {"about": "The energy to take the kicked atoms far away with every atom frozen, theirs and the slab's, as single points on the r²SCAN structure. The slab and the free atoms are each neutral, and each the lowest that a few starting spins led to. The other methods start from r²SCAN's electronic states, and only rVV10 has long-range dispersion. Nothing relaxes, so it's more than a desorption energy.", "eV": {"r²SCAN": 24.65, "r²SCAN+rVV10": 24.98, "PBEsol": 24.59, "RPBE": 22.16, "HSE06": 24.84}, "the_methods": "agree that it costs energy", "spread_eV": 2.82, "spread_%_of_r²SCAN's": 11.4, "moments_in_r²SCAN_μB": {"free Hf": 2, "the slab that is left": 4.0}}, "trials_in_r²SCAN": [{"kick_eV": 20.7, "outcome": "the Hf turned back", "after_fs": 272, "steps_calculated": 102, "highest_rise_Å": 3.45, "drift_of_the_total_energy_%_of_the_kick": 1.7}, {"kick_eV": 23.02, "outcome": "the Hf turned back", "after_fs": 384, "steps_calculated": 149, "highest_rise_Å": 4.86, "drift_of_the_total_energy_%_of_the_kick": 2.8}, {"kick_eV": 24.24, "outcome": "the Hf turned back", "after_fs": 406, "steps_calculated": 158, "highest_rise_Å": 5.49, "drift_of_the_total_energy_%_of_the_kick": 3.1}, {"kick_eV": 25.53, "outcome": "HfCl₂O leaves", "after_fs": 207, "steps_calculated": 92, "highest_rise_Å": 4.92, "kinetic_energy_along_the_normal_eV": 4.6, "binding_that_remains_eV": 0.22, "spare_eV": 4.19, "drift_of_the_total_energy_%_of_the_kick": 1.3}, {"kick_eV": 28.31, "outcome": "HfCl₂O leaves", "after_fs": 156, "steps_calculated": 77, "highest_rise_Å": 4.74, "kinetic_energy_along_the_normal_eV": 7.58, "binding_that_remains_eV": 0.28, "spare_eV": 7.08, "drift_of_the_total_energy_%_of_the_kick": 1.1}, {"kick_eV": 34.81, "outcome": "HfCl₂O leaves", "after_fs": 117, "steps_calculated": 68, "highest_rise_Å": 4.69, "kinetic_energy_along_the_normal_eV": 12.58, "binding_that_remains_eV": 0.06, "spare_eV": 12.39, "gained_by_changes_of_spin_state_eV": 0.23, "drift_of_the_total_energy_%_of_the_kick": 0.5}], "the_slowest_flight_that_left": {"about": "In r²SCAN, after the kick of 25.53 eV. The rise, the kinetic energy and the pull are along the normal, for the centre of mass of the kicked atoms with any ligands that hung on them, less any that have broken away. Their moment is that within the PAW spheres, which hold only part of it.", "columns": ["fs", "rise_Å", "kinetic_energy_eV", "the_cell's_potential_energy_eV", "pull_back_eV_per_Å", "moment_μB"], "rows": [[9.94, 0.52, 23.72, 1.75, 6.27, 0.0], [21.0, 1.05, 19.52, 4.99, 8.58, 0.0], [33.33, 1.58, 15.19, 7.36, 7.63, 0.0], [44.9, 2.02, 11.86, 9.55, 7.66, 0.0], [61.12, 2.55, 7.61, 13.2, 8.59, 0.0], [80.46, 3.02, 4.02, 14.67, 2.73, 0.0], [107.06, 3.53, 2.12, 14.76, 6.81, 0.0], [143.96, 4.02, 1.29, 14.44, 3.45, 0.0], [184.58, 4.53, 2.28, 15.09, -3.53, 0.0]], "hardest_pull_eV_per_Å": 8.71, "at_a_rise_of_Å": 2.63, "as_HfCl₂O_comes_clear": {"angle_from_the_normal_deg": 19, "kinetic_energy_of_its_sideways_motion_eV": 0.57, "kinetic_energy_of_its_rotation_and_vibration_eV": 2.26, "kinetic_energy_of_the_slab_eV": 3.69, "largest_move_of_an_atom_of_the_slab_Å": 0.8}}, "least_energy_of_a_particle_that_could_give_the_kick": {"about": "By the kinematics of one elastic head-on collision, from the r²SCAN threshold. They hold only for one direct hit from behind the atom, as by an electron that has crossed a thin foil, and aren't thresholds for a plasma's ions.", "an_ion_eV": {"He": 290.0, "Ne": 68.2, "Ar": 41.6, "Kr": 28.6, "Xe": 25.5}, "an_electron_keV": 1020.0}, "tests_of_the_method": {"The frozen removal energy in r²SCAN on a shifted 2×2 mesh": {"eV": 24.68, "difference_eV": 0.03, "difference_%": 0.1}, "The frozen removal energy in r²SCAN with harder or semicore PAW files at 600 eV": {"eV": 24.49, "difference_eV": -0.16, "difference_%": -0.6}}, "structure": {"about": "In Å, with atoms counted from 0.", "cell": [[11.87, 0.0, 0.0], [-4.945, 11.033, 0.0], [0.0, 0.0, 23.6]], "symbols": ["O", "O", "O", "O", "O", "O", "O", "O", "O", "Hf", "Hf", "Hf", "O", "O", "O", "Hf", "Hf", "Hf", "Hf", "Hf", "Hf", "O", "O", "O", "Hf", "Hf", "Hf", "O", "O", "O", "O", "O", "O", "O", "O", "O", "O", "O", "O", "O", "O", "O", "O", "O", "O", "Hf", "Hf", "Hf", "O", "O", "O", "Hf", "Hf", "Hf", "Hf", "Hf", "Hf", "O", "O", "O", "Hf", "Hf", "Hf", "O", "O", "O", "O", "O", "O", "O", "O", "O", "O", "O", "O", "O", "O", "O", "O", "O", "O", "Hf", "Hf", "Hf", "O", "O", "O", "Hf", "Hf", "Hf", "Hf", "Hf", "Hf", "O", "O", "O", "Hf", "Hf", "Hf", "O", "O", "O", "O", "O", "O", "O", "O", "Cl", "Cl"], "positions": [[-3.286, 10.529, 2.0], [2.319, 6.852, 2.0], [7.924, 3.174, 2.0], [4.985, 4.093, 2.448], [10.59, 0.416, 2.448], [-0.62, 7.771, 2.448], [4.385, 0.5, 2.553], [5.045, 7.855, 2.553], [-1.22, 4.177, 2.553], [-1.768, 9.662, 2.904], [3.837, 5.984, 2.904], [9.442, 2.306, 2.904], [2.559, 4.306, 2.949], [8.164, 0.628, 2.949], [-3.046, 7.983, 2.949], [3.79, 2.556, 3.16], [4.451, 9.911, 3.16], [-1.815, 6.234, 3.16], [0.645, 3.773, 3.445], [6.25, 0.095, 3.445], [6.91, 7.45, 3.445], [1.771, 1.988, 3.136], [2.431, 9.343, 3.136], [8.036, 5.665, 3.136], [0.579, 0.316, 3.425], [1.239, 7.671, 3.425], [6.844, 3.994, 3.425], [5.826, 2.098, 3.943], [6.486, 9.454, 3.943], [0.221, 5.776, 3.943], [0.09, 9.564, 4.154], [5.695, 5.886, 4.154], [-0.571, 2.208, 4.154], [-2.697, 10.416, 4.492], [2.908, 6.738, 4.492], [8.513, 3.06, 4.492], [3.739, 2.881, 5.124], [4.397, 10.252, 5.117], [-1.87, 6.584, 5.127], [1.032, 3.862, 5.487], [6.632, 0.174, 5.496], [7.3, 7.532, 5.494], [0.218, 0.264, 5.729], [0.891, 7.635, 5.729], [6.498, 3.948, 5.727], [5.488, 2.026, 6.022], [6.162, 9.375, 6.032], [-0.129, 5.713, 6.017], [4.225, 0.427, 6.246], [4.881, 7.779, 6.175], [-1.389, 4.113, 6.176], [0.354, 9.613, 6.307], [5.982, 5.92, 6.265], [-0.278, 2.246, 6.27], [-2.692, 10.883, 6.495], [2.947, 7.197, 6.455], [8.549, 3.554, 6.492], [-1.561, 9.035, 6.571], [4.037, 5.351, 6.559], [9.657, 1.674, 6.591], [2.762, 3.753, 6.725], [8.388, 0.097, 6.706], [-2.847, 7.456, 6.758], [1.77, 1.837, 7.018], [2.42, 9.184, 7.041], [8.037, 5.525, 7.038], [1.622, 5.611, 7.253], [7.229, 1.927, 7.254], [-3.977, 9.283, 7.268], [4.534, 2.917, 7.608], [5.112, 10.183, 7.597], [-1.09, 6.571, 7.619], [0.442, 10.055, 8.388], [6.014, 6.398, 8.27], [-0.223, 2.812, 8.249], [-2.35, 10.928, 8.607], [3.24, 7.269, 8.568], [8.823, 3.571, 8.598], [2.434, 3.702, 8.797], [8.029, -0.006, 8.801], [-3.198, 7.379, 8.843], [1.379, 1.795, 9.34], [2.193, 9.051, 9.171], [7.702, 5.472, 9.33], [0.143, 0.168, 9.25], [0.948, 7.492, 9.619], [6.507, 3.785, 9.633], [2.022, 5.682, 9.299], [7.6, 1.996, 9.301], [-3.577, 9.392, 9.431], [4.494, 3.254, 9.562], [5.139, 10.607, 9.546], [-1.098, 6.904, 9.573], [5.69, 1.436, 9.787], [6.37, 8.878, 9.847], [0.137, 5.16, 9.835], [-0.696, 10.888, 9.851], [5.122, 7.165, 9.859], [-1.189, 3.499, 9.832], [-1.524, 8.871, 9.982], [3.892, 5.311, 10.173], [9.475, 1.603, 10.163], [3.298, 1.759, 10.209], [3.94, 9.024, 10.251], [-2.313, 5.361, 10.279], [0.286, 2.579, 10.746], [6.621, 6.296, 10.752], [1.109, 9.977, 11.422], [-3.047, 10.582, 11.623]], "held_atoms": [0, 1, 2, 3, 4, 5, 6, 7, 8, 9, 10, 11, 12, 13, 14, 15, 16, 17, 18, 19, 20, 21, 22, 23, 24, 25, 26, 27, 28, 29, 30, 31, 32, 33, 34, 35], "kicked_atoms": [96], "direction_of_the_kick": [0, 0, 1], "moves_of_over_0.2_Å_by_the_end_of_the_trial_at_25.53_eV": {"O 48": [0.05, -0.03, 0.26], "Hf 60": [0.13, -0.14, 0.22], "O 64": [0.29, -0.07, -0.04], "O 66": [0.02, -0.27, 0.24], "O 69": [0.19, 0.19, 0.07], "O 70": [0.13, 0.15, 0.15], "O 71": [0.08, -0.09, 0.18], "O 72": [0.01, -0.51, -0.02], "O 74": [-0.17, -0.21, 0.02], "O 75": [-0.39, 0.12, 0.11], "O 78": [0.2, -0.22, 0.32], "O 79": [-0.06, -0.08, 0.18], "O 80": [0.21, 0.04, 0.01], "Hf 81": [-0.31, -0.06, -0.12], "Hf 82": [0.0, -0.21, -0.06], "Hf 83": [0.21, 0.18, -0.09], "O 84": [-0.08, -0.11, 0.79], "O 85": [0.03, -0.15, 0.25], "O 86": [0.29, 0.15, -0.32], "Hf 87": [0.05, -0.15, 0.19], "Hf 89": [0.04, -0.05, 0.19], "Hf 90": [0.41, 0.35, 0.05], "Hf 91": [0.0, -0.05, 0.22], "O 93": [0.08, 0.48, 0.31], "Hf 96": [-1.25, 0.05, 4.92], "O 99": [-0.47, 0.07, 0.54], "O 100": [0.14, 0.07, 0.22], "O 101": [-0.02, -0.02, 0.29], "O 102": [-0.44, -0.08, 4.25], "O 103": [-0.1, -0.13, 0.16], "Cl 107": [-0.74, 0.22, 4.55], "Cl 108": [0.42, 0.42, 5.34]}}, "run_times": ["r²SCAN relaxation in VASP (109 atoms): 492 s on 32 vCPUs (Intel Xeon).", "single point in VASP (r²SCAN), 9 runs (105 to 109 atoms): 131 to 2,016 s each on 32 vCPUs (AMD EPYC, Intel Xeon).", "single points of a free atom or molecule in VASP, in several spin states (r²SCAN), 5 runs (1 to 4 atoms): 121 to 1,190 s each on 16 vCPUs (AMD EPYC, Intel Xeon).", "a leg of a r²SCAN trajectory in VASP, 15 runs (109 atoms): 1,158 to 4,837 s each on 32 vCPUs (AMD EPYC, Intel Xeon).", "single points in VASP (r²SCAN, r²SCAN+rVV10, PBEsol, RPBE), 2 runs (108 to 109 atoms): 208 to 999 s each on 32 vCPUs (AMD EPYC).", "single points of a free atom or molecule in VASP, in several spin states (r²SCAN, r²SCAN+rVV10, PBEsol, RPBE) (1 atoms): 642 s on 16 vCPUs (AMD EPYC).", "r²SCAN single point in VASP, with Bader's charges by critic2 (109 atoms): 125 s on 32 vCPUs (AMD EPYC).", "single points in VASP (r²SCAN, HSE06), 2 runs (108 to 109 atoms): 933 to 2,887 s each on 32 vCPUs (AMD EPYC).", "single points of a free atom or molecule in VASP, in several spin states (r²SCAN, HSE06) (1 atoms): 798 s on 16 vCPUs (Intel Xeon)."]}